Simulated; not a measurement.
{"material": "amorphous SiO₂/largely crystalline HfO₂ with an oxide layer of 50% P and 50% V, at 10.9×10¹⁴ cations/cm²", "family": "thinner and thicker dipole layers between amorphous silica and largely crystalline hafnia", "design": {"dopant": "P", "codopant": "V", "share": 50, "cations": 12}, "added_cations_1e14_per_cm2": {"P": 5.44, "V": 5.44}, "method": "Learned potentials made this structure. NEP89 quenched the two films, and PET-MAD relaxed them, and then, with every mass set to 25 u, melted the middle of the stack at 5000 K, held it at 3200 K for 4.5 ps, cooled it to 1400 K in 9 ps and then to 100 K, and relaxed it. r²SCAN at 500 eV (PAW, Γ point, dipole correction) then relaxed it for up to 12 steps, towards 0.12 eV/Å. Atoms tagged 0 stayed where the potentials put them, and those tagged 2 moved as one body. The undoped stacks' and crystalline oxides' values were calculated beforehand in the DFT code, with the same PAW files. A threshold shift is the vacuum step of a blank, which is the same stack with a layer of HfO₂, less this stack's. In trials with P alone, at eight cations a cell, no chain of bonds joined the silica to the hafnia in 3 of 16 cells. The shift of such a cell is that of two separate faces with the oxide between them, and not of a bonded gate stack. The blank's layer has as many cations as this one. What HSE06 adds to the blank is taken from a blank with eight. No cell was tested for whether bonds still join the silica to the hafnia.", "check_against_measurements": "At this dose the method failed its check. With La, Al and Y, mean shifts from the blank were 0.37 V off, where predicting no shift gives 0.29, though the three came out in the measured order. From the stack with no layer, which wasn't the check's zero, they were 0.20 V off. The measured values were interpolated or scaled from other doses, and the other elements and quantities are unchecked at this one. No measured shift was compared for P. No measured shift was compared for V.", "limits": "There is no silicon channel, gate metal or fixed charge, and the layer was put at the interface by hand. The potentials have no explicit long-range electrostatics. PET-MAD's energies favour large dipoles more than r²SCAN's do, so it probably exaggerates differences between layers. The slab's free faces can set its gap. The melt's height is fixed by an assumed volume for each oxide, which the added thickness mostly repeats.", "note": "This is one small glass. Its step scatters from glass to glass by 0.6 to 1.2 V, depending on the layer, so only the mean of many is a prediction. A state's shares are as the DFT code divides it among the atoms, and another division would give other shares.", "zero_of_the_shifts": "The blank only adds HfO₂ to HfO₂, which should shift nothing, yet its vacuum step lies 0.41 ± 0.05 V from that of the stack with no layer, for an unknown cause. So the zero of these shifts is unsure by about that much, and those from the blank were mostly more negative than the measured ones.", "r2SCAN": {"vacuum_step_hafnia_less_silica_eV": 0.45, "slab_gap_eV": 1.402, "highest_filled_state_shares": {"Si": 0.0, "O": 0.95, "Hf": 0.05, "P": 0.0, "V": 0.0}, "lowest_empty_state_shares": {"Si": 0.01, "O": 0.28, "Hf": 0.01, "P": 0.01, "V": 0.7}, "threshold_shift_V": -1.092, "largest_force_left_eV_per_angstrom": 0.252, "dopants": {"P": {"effective_coordination_number": 3.89, "oxygen_bond_angstrom": 1.536, "share_of_its_oxygens_on_Si": 0.13, "share_of_its_oxygens_on_Hf": 0.52}, "V": {"effective_coordination_number": 3.71, "oxygen_bond_angstrom": 1.705, "share_of_its_oxygens_on_Si": 0.05, "share_of_its_oxygens_on_Hf": 0.5}}, "Si_O_Si_bridges": 46, "oxygens_on_one_Si": 4, "O_O_bonds": 0}, "structure_from_the_learned_potentials": {"cell_angstrom": [10.5, 10.5, 32.0], "elements": "Si Si O O Si O Si O Si Si O O O O O O Si O O Si O O Si O O O O O Si O O O O Si O O Si Si O O Si O Si Si O O Si Si O O O O O O Si O O O O O O O Si O O Si O Si Si O O Si O O O O O O Hf O Hf O O O Hf O O O O O O O Hf O O Hf O O O Hf O Hf Hf Hf Hf O Hf O Hf Hf O Hf O O O O O Hf O O Hf Hf O O Hf Hf O O O O O O O O O Hf Hf O O O Hf O Hf Hf P P P O V V O O O O V O O V V O O O O O O P O O O O O O O O O V O P O O O O O O O P", "tags": "010100001110000111011110010011111110011000011100010101100011100111101110222111122111211111221222111121221221211221212112212121111211122211211112111111111111111111111111111111111111111111", "positions_angstrom": [[4.026, 0.804, 6.021], [8.225, 3.316, 11.743], [7.85, 9.579, 5.175], [7.695, 6.814, 9.699], [6.425, 9.243, 5.932], [7.815, 1.216, 8.388], [9.622, 6.257, 5.85], [5.628, 2.714, 8.668], [4.716, 8.163, 10.347], [2.595, 2.709, 10.596], [1.292, 5.722, 11.502], [0.784, 2.546, 5.33], [5.471, 4.987, 5.381], [0.204, 5.222, 5.15], [9.85, 6.064, 7.469], [5.18, 7.568, 8.917], [6.897, 2.11, 9.448], [1.542, 10.065, 9.447], [6.724, 6.075, 7.442], [6.33, 6.401, 8.922], [10.292, 4.552, 9.609], [3.565, 3.903, 10.117], [0.31, 4.482, 11.143], [9.876, 7.841, 5.503], [8.093, 5.905, 5.34], [4.802, 9.79, 10.412], [2.8, 4.302, 5.269], [1.184, 4.244, 7.342], [7.573, 8.08, 10.692], [6.144, 1.413, 10.703], [1.561, 6.344, 8.982], [2.342, 1.935, 9.213], [1.828, 0.448, 16.495], [4.705, 4.022, 8.967], [5.676, 5.123, 9.632], [3.598, 0.368, 7.554], [8.024, 10.09, 8.298], [1.78, 6.911, 10.496], [7.256, 10.185, 12.065], [4.524, 2.376, 5.865], [1.084, 0.961, 5.633], [5.212, 10.276, 5.548], [9.383, 9.387, 5.744], [8.763, 0.286, 12.389], [9.453, 4.343, 12.001], [3.295, 1.878, 11.783], [1.238, 4.073, 5.731], [2.177, 0.593, 8.343], [4.113, 4.438, 7.522], [4.76, 0.122, 12.81], [6.049, 7.687, 5.534], [3.303, 7.473, 10.75], [2.629, 0.649, 5.152], [8.01, 9.368, 9.765], [5.759, 0.087, 11.516], [6.734, 9.429, 7.535], [9.28, 9.691, 7.35], [1.032, 0.646, 7.221], [7.836, 3.223, 10.168], [1.203, 3.149, 11.276], [0.745, 8.102, 10.843], [10.432, 10.447, 5.052], [4.257, 4.004, 5.964], [8.706, 1.877, 12.244], [6.041, 7.894, 11.296], [0.967, 9.691, 10.929], [10.067, 10.33, 11.502], [0.467, 5.274, 8.362], [3.189, 0.545, 12.663], [8.525, 7.964, 12.009], [2.177, 10.008, 11.963], [6.55, 6.152, 5.848], [5.488, 9.778, 26.137], [7.954, 8.358, 24.794], [2.939, 9.901, 26.25], [3.95, 0.03, 22.157], [8.751, 4.617, 20.959], [0.263, 1.122, 24.259], [0.078, 1.229, 21.98], [10.462, 9.929, 26.293], [9.79, 1.355, 25.94], [1.95, 0.604, 20.61], [0.224, 8.169, 24.224], [0.646, 1.78, 18.472], [9.557, 4.692, 25.807], [9.577, 10.027, 22.488], [0.192, 5.928, 20.046], [9.208, 6.536, 22.489], [6.648, 3.234, 22.444], [0.215, 4.833, 24.198], [3.05, 6.559, 26.178], [7.978, 4.507, 24.623], [5.38, 1.615, 22.178], [0.554, 3.018, 26.086], [8.423, 6.384, 26.268], [6.71, 9.963, 24.567], [0.912, 8.236, 20.414], [9.875, 7.74, 16.744], [5.362, 5.038, 24.126], [5.35, 9.19, 16.468], [5.518, 1.302, 24.331], [5.146, 8.356, 22.079], [4.193, 8.241, 25.688], [1.883, 3.014, 24.561], [10.466, 4.592, 22.177], [2.706, 8.268, 24.274], [1.595, 9.964, 24.644], [1.304, 3.023, 22.616], [4.245, 1.055, 25.941], [8.041, 2.591, 20.89], [4.052, 6.463, 21.749], [9.615, 8.034, 25.845], [0.363, 6.444, 26.149], [5.354, 8.21, 24.073], [2.784, 4.806, 24.333], [4.12, 3.147, 21.938], [5.771, 1.745, 26.948], [5.208, 4.742, 22.09], [6.4, 1.522, 20.548], [8.641, 2.964, 26.649], [6.919, 6.333, 24.75], [7.864, 6.452, 20.942], [8.029, 0.874, 25.219], [2.61, 4.948, 19.322], [4.313, 4.942, 25.842], [6.991, 4.624, 18.381], [9.345, 1.215, 20.484], [6.366, 9.97, 22.586], [6.562, 6.691, 22.475], [3.469, 3.019, 26.011], [9.424, 1.105, 16.503], [6.278, 5.001, 20.186], [6.039, 8.113, 20.215], [5.542, 6.771, 26.124], [2.723, 1.15, 24.419], [1.676, 6.468, 24.579], [10.247, 8.27, 22.082], [9.332, 2.766, 22.515], [6.001, 4.297, 26.628], [5.134, 0.766, 16.556], [10.106, 7.668, 18.878], [3.263, 8.73, 20.926], [2.388, 6.762, 20.525], [6.83, 2.812, 25.709], [8.085, 7.415, 13.432], [6.91, 4.799, 13.831], [2.658, 10.091, 21.448], [4.149, 6.936, 19.07], [4.703, 5.54, 15.749], [0.316, 0.575, 17.543], [1.585, 9.769, 22.55], [6.234, 7.745, 17.748], [9.485, 7.148, 14.024], [6.263, 2.8, 17.616], [0.178, 7.637, 15.289], [5.424, 5.164, 14.067], [7.132, 8.187, 14.233], [9.994, 4.405, 19.227], [2.03, 5.424, 17.842], [8.48, 6.022, 18.743], [5.872, 5.344, 16.889], [8.533, 3.375, 18.841], [4.592, 9.31, 18.35], [1.394, 6.364, 22.347], [3.167, 5.09, 16.541], [2.261, 10.148, 15.274], [4.673, 7.186, 15.685], [1.095, 9.219, 14.855], [1.624, 7.042, 18.203], [7.489, 6.031, 12.981], [3.526, 9.375, 15.498], [0.362, 3.49, 20.267], [7.341, 9.857, 16.262], [8.937, 10.493, 13.985], [8.869, 8.111, 20.426], [8.176, 0.557, 15.492], [2.524, 0.716, 14.156], [5.22, 7.982, 18.888], [10.416, 9.673, 18.386], [6.93, 3.748, 12.657], [7.739, 4.494, 14.997], [7.002, 1.824, 15.387], [1.233, 6.47, 15.394], [4.802, 3.113, 15.586], [0.463, 4.62, 17.712], [5.684, 2.182, 16.338]]}, "structure_after_r2SCAN": {"cell_angstrom": [10.5, 10.5, 32.0], "elements": "Si Si O O Si O Si O Si Si O O O O O O Si O O Si O O Si O O O O O Si O O O O Si O O Si Si O O Si O Si Si O O Si Si O O O O O O Si O O O O O O O Si O O Si O Si Si O O Si O O O O O O Hf O Hf O O O Hf O O O O O O O Hf O O Hf O O O Hf O Hf Hf Hf Hf O Hf O Hf Hf O Hf O O O O O Hf O O Hf Hf O O Hf Hf O O O O O O O O O Hf Hf O O O Hf O Hf Hf P P P O V V O O O O V O O V V O O O O O O P O O O O O O O O O V O P O O O O O O O P", "tags": "010100001110000111011110010011111110011000011100010101100011100111101110222111122111211111221222111121221221211221212112212121111211122211211112111111111111111111111111111111111111111111", "positions_angstrom": [[4.026, 0.804, 6.021], [8.336, 3.283, 11.704], [7.85, 9.579, 5.175], [7.74, 6.77, 9.751], [6.425, 9.243, 5.932], [7.815, 1.216, 8.388], [9.622, 6.257, 5.85], [5.628, 2.714, 8.668], [4.789, 8.154, 10.362], [2.644, 2.657, 10.649], [1.392, 5.683, 11.484], [0.784, 2.546, 5.33], [5.471, 4.987, 5.381], [0.204, 5.222, 5.15], [9.85, 6.064, 7.469], [5.264, 7.568, 8.936], [6.918, 2.129, 9.44], [1.65, 9.969, 9.39], [6.724, 6.075, 7.442], [6.382, 6.382, 8.942], [10.346, 4.529, 9.616], [3.594, 3.853, 10.13], [0.391, 4.458, 11.145], [9.876, 7.841, 5.503], [8.093, 5.905, 5.34], [4.907, 9.776, 10.384], [2.8, 4.302, 5.269], [1.184, 4.244, 7.342], [7.628, 8.057, 10.732], [6.207, 1.418, 10.7], [1.582, 6.334, 8.965], [2.336, 1.891, 9.267], [2.629, -0.075, 16.662], [4.711, 4.019, 8.97], [5.687, 5.115, 9.63], [3.598, 0.368, 7.554], [8.024, 10.09, 8.298], [1.855, 6.879, 10.482], [7.374, 10.18, 12.034], [4.524, 2.376, 5.865], [1.084, 0.961, 5.633], [5.212, 10.276, 5.548], [9.383, 9.387, 5.744], [8.912, 0.248, 12.294], [9.538, 4.327, 11.99], [3.328, 1.852, 11.863], [1.238, 4.073, 5.731], [2.177, 0.593, 8.343], [4.113, 4.438, 7.522], [4.879, 0.084, 12.763], [6.049, 7.687, 5.534], [3.376, 7.444, 10.724], [2.629, 0.649, 5.152], [8.027, 9.322, 9.745], [5.87, 0.07, 11.492], [6.734, 9.429, 7.535], [9.28, 9.691, 7.35], [1.032, 0.646, 7.221], [7.883, 3.232, 10.141], [1.248, 3.114, 11.295], [0.832, 8.066, 10.858], [10.432, 10.447, 5.052], [4.257, 4.004, 5.964], [8.836, 1.837, 12.154], [6.095, 7.877, 11.334], [1.068, 9.653, 10.88], [10.147, 10.32, 11.307], [0.467, 5.274, 8.362], [3.301, 0.47, 12.691], [8.581, 7.974, 12.06], [2.248, 10.002, 11.936], [6.55, 6.152, 5.848], [6.298, 9.332, 26.237], [8.764, 7.913, 24.895], [3.748, 9.456, 26.351], [4.675, -0.254, 22.212], [9.556, 4.168, 21.028], [1.061, 0.681, 24.358], [0.849, 0.744, 22.066], [11.271, 9.484, 26.394], [10.6, 0.909, 26.041], [2.648, 0.132, 20.676], [1.027, 7.703, 24.317], [1.374, 1.397, 18.522], [10.366, 4.247, 25.908], [10.378, 9.546, 22.581], [0.902, 5.539, 19.99], [10.022, 6.063, 22.57], [7.45, 2.811, 22.512], [1.034, 4.384, 24.298], [3.859, 6.114, 26.278], [8.788, 4.061, 24.724], [6.182, 1.189, 22.28], [1.363, 2.572, 26.187], [9.232, 5.939, 26.368], [7.519, 9.518, 24.668], [1.711, 7.793, 20.444], [10.474, 7.376, 16.793], [6.181, 4.607, 24.216], [6.063, 8.878, 16.397], [6.327, 0.857, 24.432], [5.985, 7.921, 22.147], [5.003, 7.796, 25.789], [2.692, 2.568, 24.662], [11.239, 4.077, 22.314], [3.515, 7.823, 24.375], [2.404, 9.519, 24.744], [2.089, 2.562, 22.708], [5.054, 0.609, 26.042], [8.814, 2.134, 20.918], [4.867, 6.035, 21.806], [10.425, 7.588, 25.946], [1.172, 5.999, 26.25], [6.158, 7.772, 24.161], [3.593, 4.361, 24.434], [4.912, 2.727, 22.057], [6.58, 1.3, 27.049], [6.006, 4.298, 22.194], [7.179, 1.071, 20.629], [9.45, 2.519, 26.75], [7.729, 5.888, 24.851], [8.688, 5.997, 21.028], [8.838, 0.429, 25.32], [3.351, 4.642, 19.376], [5.122, 4.496, 25.943], [7.68, 4.266, 18.469], [10.134, 0.764, 20.555], [7.132, 9.553, 22.68], [7.364, 6.301, 22.516], [4.279, 2.573, 26.112], [10.366, 0.674, 16.338], [7.041, 4.581, 20.288], [6.749, 7.862, 20.208], [6.351, 6.325, 26.225], [3.533, 0.705, 24.52], [2.486, 6.023, 24.68], [11.073, 7.796, 22.169], [10.108, 2.304, 22.576], [6.811, 3.852, 26.729], [5.867, 0.445, 16.5], [10.819, 7.309, 18.941], [4.067, 8.334, 21.074], [3.23, 6.367, 20.623], [7.64, 2.366, 25.81], [8.236, 7.425, 13.514], [7.226, 4.714, 13.883], [3.427, 9.693, 21.54], [4.862, 6.692, 19.087], [5.206, 5.283, 15.969], [1.078, 0.168, 17.613], [2.38, 9.337, 22.653], [6.965, 7.494, 17.734], [9.627, 7.312, 14.125], [6.889, 2.465, 17.704], [0.584, 7.348, 15.256], [5.772, 5.056, 14.237], [7.211, 8.139, 14.319], [10.724, 3.994, 19.334], [2.609, 5.024, 17.917], [9.141, 5.654, 18.818], [6.401, 5.016, 17.076], [9.228, 2.983, 18.917], [5.299, 9.038, 18.299], [2.188, 5.922, 22.389], [3.652, 4.692, 16.543], [2.896, 9.773, 15.311], [5.103, 6.923, 15.981], [1.738, 8.797, 14.973], [2.231, 6.652, 18.044], [7.714, 6.019, 13.071], [4.255, 9.153, 15.272], [1.156, 3.091, 20.322], [8.109, 9.612, 16.277], [9.283, 10.357, 13.816], [9.657, 7.679, 20.54], [8.911, 0.315, 15.507], [2.798, 0.436, 14.248], [5.941, 7.735, 18.879], [11.071, 9.315, 18.482], [7.094, 3.733, 12.661], [8.178, 4.369, 14.931], [7.802, 1.619, 15.545], [1.416, 6.024, 15.08], [5.53, 2.796, 15.584], [1.107, 4.136, 17.75], [6.381, 1.882, 16.383]]}, "run_times": ["melt and quench of 2 cells with the learned potential PET-MAD, 64 runs (186 atoms): 2,482 to 6,458 s each on 4 vCPUs (AMD EPYC, Intel Xeon).", "r²SCAN relaxation, 127 runs (186 atoms): 178 to 1,046 s each on 16 vCPUs (AMD EPYC, Intel Xeon).", "HSE06 single point, 4 runs (186 atoms): 775 to 1,343 s each on 16 vCPUs (AMD EPYC, Intel Xeon)."]}